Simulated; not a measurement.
{"formula": "KNi2(SeO4)2(OH)·H2O", "space_group": "Cm", "property": "refractive index and optical absorption", "method": {"name": "r²SCAN+U by independent particles, moved to HSE06's gap, without excitons, local fields, phonons or spin–orbit coupling", "program": "dft", "known_error": "We have no test on magnets, and in our tests on 54 other crystals with direct gaps over 1.2 eV, it missed the refractive index measured below the gap by 3% on average."}, "notes": ["In a magnet one shift for all transitions is crude, and those within an ion's own shell, which colour many such crystals, are missing.", "The onsets share the error of HSE06's gap. In our tests on 44 magnetic insulators of 3d metals, HSE06 missed the measured gap, mostly an edge of absorption, by 0.7 eV on average, and was usually too wide.", "The remaining notes are on the crystal's structure and ground state.", "In our tests on oxides of divalent Mn or Ni, the gap in r²SCAN with a U was mostly too narrow, by up to 1.8 eV.", "r²SCAN+U can choose the wrong magnetic order, or give one to a crystal that really has none."], "structure": {"cell": {"a": 9.002, "b": 6.368, "c": 7.7, "beta": 113.54}, "sites": [["K", "2a", 0.0001, 0, 0.0002], ["Ni", "4b", 0.2477, 0.2463, 0.5032], ["H", "2a", 0.1809, 0, 0.7145], ["H", "2a", 0.8142, 0, 0.2813], ["H", "2a", 0.9764, 0, 0.4847], ["Se", "2a", 0.4202, 0, 0.2211], ["Se", "2a", 0.5787, 0, 0.7808], ["O", "2a", 0.1494, 0, 0.5787], ["O", "2a", 0.302, 0, 0.9985], ["O", "2a", 0.3063, 0, 0.3501], ["O", "2a", 0.6932, 0, 0.6522], ["O", "2a", 0.6975, 0, 0.0037], ["O", "2a", 0.847, 0, 0.418], ["O", "4b", 0.0329, 0.2862, 0.2755], ["O", "4b", 0.4666, 0.2141, 0.7262]], "relaxed_in": "r²SCAN+U (U = 2.4 eV on Ni)", "starting_structure": "a calculated one from the Materials Project"}, "values": {"refractive_index_at_long_wavelengths": 1.74, "electronic_permittivity": 3.04, "refractive_index_at_589_nm": 1.77, "refractive_index_at_589_nm_by_polarisation": {"at 33° from c": 1.75, "along b": 1.76, "at 57° from a": 1.79}, "birefringence_at_long_wavelengths": 0.038, "birefringence_at_589_nm": 0.039, "abbe_number": 46, "onset_of_direct_absorption_at_1_per_μm_eV": 5.21, "onset_above_band_gap_eV": 0.52, "onset_of_direct_absorption_at_10_per_μm_eV": 6.19, "direct_absorption_at_589_nm_per_μm": 0, "efficiency_of_an_ideal_solar_cell_0.5_μm_thick_by_direct_absorption_percent": 0.0}, "ground_state": {"method": "r²SCAN+U", "program": "dft", "energy_above_hull_meV_per_atom": 0, "magnetic_order": "antiferromagnetic"}, "notes_on_the_results": {"notes": ["Every transition is moved up by 1.18 eV, which makes the least direct gap 4.69 eV, as in HSE06. That is also its band gap.", "The transition across r²SCAN+U's least direct gap is weak: its Kane energy 2|p|²/m is 0.01 eV, as a mean over polarisations. The first transition at that point whose mean Kane energy is 1 eV or more lies 1.80 eV higher.", "Direct absorption that is under 1 per μm, but can still matter in a thick piece, begins at the least direct gap of 4.69 eV.", "Some polarisation reaches 1 per μm at 5.17 eV, and each has done so by 5.28 eV. But they don't all reach it at once until 5.66 eV.", "Up to 12 eV, the mean ε₂, smoothed by 0.1 eV, has peaks of 2.5 at 6.9 eV and 3.2 at 10.0 eV."]}, "run_times": {"this_property": ["HSE06 single point with band energies (36 atoms, 15 k-points, bands at 7 k-points, spin-polarised): 1.9 min on 16 vCPUs (Intel Xeon).", "r²SCAN+U single point with independent-particle optics (36 atoms, 96 k-points, 24-point k-mesh for the optics, 254 bands, k·p interpolation between the k-points, spin-polarised): 2.3 min on 16 vCPUs (Intel Xeon).", "r²SCAN+U single point with independent-particle optics (36 atoms, 96 k-points, 1 k-point for the optics, 77 empty bands, spin-polarised): 2.6 min on 16 vCPUs (Intel Xeon).", "Together these used 1.8 vCPU-hours."]}}